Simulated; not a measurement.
{"formula": "La2Cu4AgAl3", "space_group": "P-4m2", "property": "relaxed structure and formation energy", "method": {"name": "r²SCAN", "program": "dft", "known_error": "On alloys and other crystals with few anions or none in our tests, it missed measured formation enthalpies by 0.05 eV per atom and volumes by 1.5% on average. Its competing phases and elements may have used any of our builds. Put on one zero, their energies agreed within 0.13 meV per atom in nine of ten, but about one magnetic run in fifty ended in another state."}, "notes": ["A learned potential took the relaxation's first steps, and DFT finished it. No distortion of lower symmetry was looked for, except any that an order of spins or orbitals brings, so the crystal may be unstable against one.", "The hull is built from a list of measured and predicted phases of these elements, in the same method. Most of those were relaxed by a learned potential and then loosely by DFT, which in a few left the potential's cell as it was.", "In our tests the cohesive energies of 22 transition metals missed by 0.4 eV per atom on average, and a compound carries its elements' errors in proportion.", "The states at the Fermi level are averaged over about 0.1 eV.", "A label such as Cu1 counts that element's sites, in the structure's order.", "The formation energy is relative to double hcp La, fcc Cu, fcc Ag and fcc Al.", "Our list of phases has no other structure of this formula, so none was compared."], "structure": {"cell": {"a": 4.375, "c": 9.928}, "sites": [["La", "2g", 0, 0.5, 0.2449], ["Cu", "1a", 0, 0, 0], ["Cu", "1b", 0.5, 0.5, 0], ["Cu", "2g", 0, 0.5, 0.6351], ["Ag", "1c", 0.5, 0.5, 0.5], ["Al", "1d", 0, 0, 0.5], ["Al", "2g", 0, 0.5, 0.882]], "relaxed_in": "r²SCAN", "before_relaxation": {"source": "a calculated one from the Alexandria database", "space_group": "P-4m2", "cell": {"a": 4.317, "c": 10.375}, "sites": [["La", "2g", 0, 0.5, 0.2399], ["Cu", "1a", 0, 0, 0], ["Cu", "1b", 0.5, 0.5, 0], ["Cu", "2g", 0, 0.5, 0.6422], ["Ag", "1c", 0.5, 0.5, 0.5], ["Al", "1d", 0, 0, 0.5], ["Al", "2g", 0, 0.5, 0.8812]]}}, "values": {"formation_energy_eV_per_atom": -0.311, "energy_above_hull_meV_per_atom": 84, "cohesive_energy_eV_per_atom": 4.02, "band_gap_eV": 0.0, "states_at_fermi_level_per_eV_per_atom": 0.65, "unenhanced_sommerfeld_coefficient_mJ_per_K2_per_mol_of_atoms": 1.54, "density_g_per_cm3": 6.3, "volume_Å3_per_atom": 19.0, "magnetic_order": "none", "dimensions_of_bonding": 3, "is_polar": false, "nearest_neighbours_Å": {"Cu–Al": 2.45, "Cu–Ag": 2.57, "La–Cu": 3.27}, "neighbours": {"La": "8 Cu (4 at 3.27 and 4 at 3.32 Å), 7 Al (4 at 3.34, 2 at 3.35 and 1 at 3.60 Å) and 2 Ag at 3.35 Å", "Cu1 and Cu2": "4 Al at 2.48 Å, 4 Cu at 3.09 Å and 4 La at 3.27 Å", "Cu3": "3 Al (1 at 2.45 and 2 at 2.57 Å), 2 Ag at 2.57 Å and 4 La at 3.32 Å", "Ag": "4 Cu at 2.57 Å, 4 Al at 3.09 Å and 4 La at 3.35 Å [distorted cuboctahedron]", "Al1": "4 Cu at 2.57 Å, 4 Ag at 3.09 Å and 4 La at 3.35 Å [distorted cuboctahedron]", "Al2": "5 Cu (1 at 2.45 and 4 at 2.48 Å) and 5 La (4 at 3.34 and 1 at 3.60 Å)"}, "shortest_distances_of_other_pairs_Å": {"Al–Al": 3.88}, "lowest_mixture_of_other_formulas": [{"formula": "La2Cu5Al5", "space_group": "Pmmm", "share_of_atoms": 0.4, "formation_energy_eV_per_atom": -0.451, "structure_is_from": "Alexandria"}, {"formula": "LaCu3Al2", "space_group": "Cmmm", "share_of_atoms": 0.4, "formation_energy_eV_per_atom": -0.401, "structure_is_from": "the Materials Project"}, {"formula": "LaAg2", "space_group": "Imma", "share_of_atoms": 0.15, "formation_energy_eV_per_atom": -0.3, "structure_is_from": "the Materials Project"}, {"formula": "LaCu2", "space_group": "P6/mmm", "share_of_atoms": 0.05, "formation_energy_eV_per_atom": -0.195, "structure_is_from": "the Materials Project"}], "energy_above_that_mixture_meV_per_atom": 84}, "notes_on_the_results": {"notes": ["No lower state came from starting with parallel or opposed spins."]}, "run_times": {"relaxation_and_ground_state": ["The learned potential PET-MAD, first guess at the structure, which DFT may not use (10 atoms): 16 s on 4 vCPUs (AMD EPYC).", "r²SCAN single point, 8 runs (10 atoms): from 11 s (192 k-points, light settings) to 28 s (486 k-points) on 4 vCPUs (AMD EPYC), summing to 2.9 min.", "r²SCAN single point, 4 runs (20 atoms, spin-polarised, light settings): from 18 s (98 k-points) to 30 s (96 k-points) on 16 vCPUs, summing to 1.7 min.", "r²SCAN relaxation (10 atoms, 196 k-points, 6 steps): 27 s on 4 vCPUs (AMD EPYC).", "r²SCAN relaxation (10 atoms, 486 k-points, 5 steps): 16 s on 16 vCPUs (AMD EPYC).", "r²SCAN single point with band energies (10 atoms, 256 k-points, bands at 126 k-points): 16 s on 16 vCPUs (Intel Xeon).", "Together these used 50 vCPU-minutes."]}}